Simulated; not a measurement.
{"formula": "Li2TaNbO6", "space_group": "R3", "property": "piezoelectric response", "method": {"name": "r²SCAN, from the Berry phases and stresses of strained cells, the Born charges and the vibrations at Γ, at 0 K", "program": "dft", "known_error": "In our tests of r²SCAN on three crystals like wurtzite, d₃₃ was 2 to 20% from the measured one, and a soft crystal's coefficients, or those whose electrons' and atoms' parts largely cancel, can be much further off."}, "notes": ["The coefficients are the independent ones of one domain, in Voigt's notation, with x along a and y in the plane of a and b. e is for a held strain, and d for a free crystal.", "The values leave out spin–orbit coupling.", "The remaining notes are on the crystal's structure and ground state.", "In a wide-gap oxide of Ti, V, Nb, Ta, Mo or W, the gap in r²SCAN is typically 0 to 15% below the measured edge of absorption, by our tests."], "structure": {"cell": {"a": 5.136, "c": 13.84}, "sites": [["Li", "3a", 0, 0, 0], ["Li", "3a", 0, 0, 0.4965], ["Ta", "3a", 0, 0, 0.7152], ["Nb", "3a", 0, 0, 0.2159], ["O", "9b", 0.0456, 0.3437, 0.7814], ["O", "9b", 0.0466, 0.7029, 0.2817]], "relaxed_in": "r²SCAN", "starting_structure": "an ordered model of a disordered alloy, made by putting other elements into a structure from the Materials Project or the Crystallography Open Database and relaxing it with the learned potential PET-OMat"}, "values": {"largest_longitudinal_e_C_per_m2": 4.55, "largest_longitudinal_d_pC_per_N": 29.1, "largest_shear_d_pC_per_N": 57.9, "size_of_hydrostatic_d_pC_per_N": 5.4, "largest_longitudinal_g_mV_m_per_N": 57.5, "largest_thickness_coupling_k2_percent": 22.2, "largest_shear_thickness_coupling_k2_percent": 40.5, "largest_clamped_film_e31f_C_per_m2": 3.82, "largest_harvesting_figure_GPa": 36.5, "e_C_per_m2": {"e11": -0.05, "e14": 0.06, "e15": 3.52, "e22": 2.42, "e31": 0.29, "e33": 1.8}, "d_pC_per_N": {"d11": -0.5, "d14": 0.6, "d15": 48.3, "d22": 15.9, "d31": -1.0, "d33": 7.4}, "elastic_constants_GPa": {"C11": 223, "C12": 59.4, "C13": 76.7, "C33": 263, "C44": 75.3, "C14": 3.7, "C15": 0.7}}, "ground_state": {"method": "r²SCAN", "program": "dft", "energy_above_hull_meV_per_atom": 2, "magnetic_order": "none"}, "notes_on_the_results": {"notes": ["The longitudinal e is largest in size along (x, y, z) = (0.00, 0.87, 0.50), at +4.55 C/m². Of that, −0.12 comes from the electrons with the atoms held, and +4.67 from the atoms' shifts.", "A plate's most nearly longitudinal thickness vibration has a coupling k² of up to 22.2%, with the plate's normal along (x, y, z) = (0.00, 0.88, 0.48). Along it, the static permittivity with the cell held is 38.2, and the stiffness against stretching is 222 GPa. A shear thickness vibration's k² is up to 40.5%, with the normal along a. Its motion is along (x, y, z) = (0.00, −0.60, 0.80), with an e of 4.27 C/m² in size and a stiffness at zero field of 74.1 GPa. The static permittivity along that normal is 40.9.", "In a film that its substrate holds in the plane, the transverse coefficient e₃₁,f, which is the charge on its faces for a stretch in the plane, is up to 3.82 C/m² in size, with the film's normal along (x, y, z) = (−0.31, 0.79, 0.53). With that normal, e₃₁,f is −3.82 C/m² for a stretch along (x, y, z) = (0.61, −0.27, 0.75), against −1.37 for one across that. Of the −3.82, +0.17 comes from the electrons with the atoms held, and −3.99 from the atoms' shifts, to which the vibration at 150 cm⁻¹ (61% O, 19% Ta and 18% Nb, by kinetic energy) gives −2.06. The harvesting figure e₃₁,f²/ε is up to 36.5 GPa, with the normal along (x, y, z) = (0.00, −0.72, 0.69), where e₃₁,f is 3.62 C/m² in size and the film's relative permittivity is 40.4.", "In size, the largest longitudinal d is 29.1 pC/N, along (x, y, z) = (0.00, 0.88, 0.48). The largest voltage coefficient g of a plate with electrodes on its faces, which is d over the free crystal's permittivity, both along its normal, is 57.5 mV m/N, along (x, y, z) = (0.00, 0.77, 0.64). The largest shear coefficient of any cut is 57.9 pC/N in size, with the field along a, and the shear in a plane that contains the field. The hydrostatic coefficient, which is the polarisation that an equal pressure on all sides gives, is 5.4 pC/N in size. For a field along the polar axis, in whichever sense gives the larger result, the least of the three principal strain coefficients is −1.0 pC/N."]}, "run_times": {"this_property": ["r²SCAN DFPT Γ-point phonons, permittivity and Born charges with their ground state (10 atoms, 98 k-points, 98-point k-mesh for the density and further k-points of its own for the field's response): 14 s on 16 vCPUs (AMD EPYC).", "r²SCAN single point with Berry-phase polarisation, 5 runs (10 atoms, 5×5×5 k-mesh): 9 to 20 s each on 4 vCPUs (AMD EPYC), summing to 82 s.", "Together these used 9.2 vCPU-minutes."]}}